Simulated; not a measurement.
{"formula": "C5H4BrNO3", "space_group": "Pna2_1", "property": "orbital make-up of the electronic states", "method": {"name": "r²SCAN+rVV10, with Löwdin's projections of the states", "program": "our DFT code", "known_error": "In our tests on 61 crystals, our DFT code and VASP agreed within 0.05 eV on a centre and 1 point on a share nine times in ten, but another choice of orbitals often changes a share by 10 to 60% of itself, and typically moves a centre by 0.1 eV, or by 0.3 for an early metal's d and 0.7 for a metal's p."}, "notes": ["Our DFT code projects the states on free atoms' orbitals, made orthogonal by Löwdin's method, and our own script averages over energy, so counts and shares are approximate.", "A shell's centre is the mean energy of the middle 80% of its filled states, over all its element's atoms, and its marks are the means around their 10% and 90% points. Its count includes its share of the bonds, so a formally empty shell has one too.", "Energies are from the valence-band top, and states are counted down to −12 eV. A shell may have gaps between its marks, so its centre is a mean and needn't be a level. Weight in a distant band can pull a mark far out, and the centre too.", "The shares of the highest filled and the lowest empty state are means over any states that are degenerate with them. Those within 0.3 eV can differ, since a flatter band nearby can outweigh that state.", "The rest of the states lies in shells that aren't named, such as most elements' outer s, or in no orbital, as between the atoms.", "These states are calculated without spin–orbit coupling, which would split Br 4p.", "The remaining notes are on the crystal's structure and ground state.", "In a crystal of molecules, the gap in r²SCAN+rVV10 was typically 35 to 45% narrower than by G₀W₀ in our tests."], "caution": "Some of these results are doubtful; see the notes after them.", "values": {"filled_shells": {"C 2p": {"electrons_per_atom": 2.6, "centre_eV": -4.72, "lower_mark_eV": -9.3, "upper_mark_eV": -0.6}, "H 1s": {"electrons_per_atom": 0.7, "centre_eV": -5.9, "lower_mark_eV": -10.1, "upper_mark_eV": -3.5}, "O 2p": {"electrons_per_atom": 4.3, "centre_eV": -3.88, "lower_mark_eV": -8.7, "upper_mark_eV": -1.0}, "N 2p": {"electrons_per_atom": 1.8, "centre_eV": -7.57, "lower_mark_eV": -8.4, "upper_mark_eV": -6.0}, "Br 4p": {"electrons_per_atom": 5.1, "centre_eV": -1.38, "lower_mark_eV": -4.3, "upper_mark_eV": -0.5}}, "shares_within_0.3_eV_of_the_valence_band_top_percent": {"C 2p": 67, "Br 4p": 15, "O 2p": 14, "H 1s": 2, "N 2p": 1, "the rest": 1}, "shares_within_0.3_eV_of_the_conduction_band_bottom_percent": {"O 2p": 42, "C 2p": 28, "N 2p": 22, "Br 4p": 4, "H 1s": 1, "the rest": 3}, "shares_of_the_highest_filled_state_percent": {"C 2p": 65, "Br 4p": 17, "O 2p": 14, "H 1s": 2, "N 2p": 1, "the rest": 1}, "shares_of_the_lowest_empty_state_percent": {"O 2p": 43, "C 2p": 29, "N 2p": 22, "Br 4p": 3, "H 1s": 1, "the rest": 2}}, "structure": {"cell": {"a": 7.2, "b": 15.664, "c": 5.498}, "sites": [["C", "4a", 0.0734, 0.2012, 0], ["C", "4a", 0.1577, 0.2167, 0.2185], ["C", "4a", 0.166, 0.0778, 0.1269], ["C", "4a", 0.1871, 0.9853, 0.106], ["C", "4a", 0.2181, 0.136, 0.3009], ["H", "4a", 0.0555, 0.9521, 0.0846], ["H", "4a", 0.1738, 0.2779, 0.3056], ["H", "4a", 0.2072, 0.6225, 0.9667], ["H", "4a", 0.235, 0.4588, 0.7573], ["O", "4a", 0.0032, 0.3335, 0.8651], ["O", "4a", 0.0749, 0.1175, 0.9426], ["O", "4a", 0.0974, 0.7766, 0.1599], ["N", "4a", -0.0116, 0.2559, 0.831], ["Br", "4a", 0.1733, 0.4543, 0.3083]], "relaxed_in": "r²SCAN+rVV10", "starting_structure": "a measured one from the Crystallography Open Database"}, "ground_state": {"method": "r²SCAN+rVV10", "program": "our DFT code", "energy_above_hull_meV_per_atom": 546, "magnetic_order": "none"}, "notes_on_the_results": {"notes": ["What a shell has below the lowest energy that is counted, as in the 2s bands of N, O and F, is left out, so its count can be short. That limit may run through a band here, so the marks and centres of H 1s may depend on it.", "The remaining notes are on the crystal's structure and ground state.", "Its volume ends 8% smaller than in the measured structure from which it began. The calculation leaves out thermal and zero-point expansion."]}, "run_times": {"this_property": ["Our DFT code, r²SCAN+rVV10 single point with density of states (56 atoms, 60 k-points, 320-point k-mesh for the density of states): 2.1 min on 16 vCPUs (AMD EPYC)."]}}